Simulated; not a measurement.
{"layers_of": "CH3C", "formula": "C2H3", "series": "Only the coverage changes.", "face": "CoSi₂(110)", "about": "Part of a network of reactions for the thermal atomic layer deposition of CoSi2 on itself. The slab was cut from the crystal at rev-vdW-DF2's lattice (a = 5.349 Å), and is 7.6 Å thick, with its lowest 60% of atoms held and Co and Si outermost. In rev-vdW-DF2 its surface energy is 16% above that of the lowest face that was tried, (111), at chemical potentials midway between those of the film's equilibria with its two neighbouring solids. In rev-vdW-DF2's tests of this slab with Cl, CO and an adatom, a finer k-mesh than the energies' moved an energy of adsorption by up to 0.03 eV (1.8%), a wider cell (where the site was the same) by 0.02 eV (1.3%), and more held layers by 0.03 eV (1.8%), where the percentages are of those energies' mean size.", "method": "Plane-wave PAW DFT in our DFT code. rev-vdW-DF2 made the structures and vibrations, from starts that learned potentials proposed, and r²SCAN+rVV10, optB88-vdW and RPBE are single points on those structures. optB88-vdW is close kin to rev-vdW-DF2, so their agreement shows little. RPBE has no dispersion, so it binds large fragments too weakly, to the slab and to each other. A star marks what is adsorbed. Energies are electronic, with no zero-point energy unless they say so. PET-MAD ran with D3 dispersion. The slab is Co30Si60, with its lowest 54 atoms held, in a cell of 1.21 nm² by 25 Å, with a dipole correction. Its k-mesh is 2×2 shifted for structures and 3×3 shifted for energies, which are extrapolated from a Gaussian smearing of 0.2 eV. Each energy had a search for lower electronic states. rev-vdW-DF2's also tested for a magnet, and the other methods have spin only where it found one. Each layer is the lowest that was found with every copy whole and touching the slab, and with no atom of the slab over about 1.8 Å from its site. It has to repeat with the cell, so an order that doesn't fit is missed. Copies may not come within bonding distance, of about 1.25 single bonds, except by metal, Si or B atoms, or as bare P. Nothing here tests a layer against breaking up, or against a compound of the film.", "known_errors": ["Against 9 binding energies of H, O and small molecules on Ru, Rh and Ir, derived from measurements, the mean absolute error was 0.33 eV (29% of the mean size) in rev-vdW-DF2, 0.49 (43%) in r²SCAN+rVV10, 0.33 (29%) in optB88-vdW and 0.29 (25%) in RPBE. In rev-vdW-DF2, all of them were too strong. RPBE's error is mostly that of NH₃ and two alkanes, which it binds too weakly or not at all. In rev-vdW-DF2, 7 differences between them of over 0.2 eV (0.61 on average) were 25% off, and 100% had the right sign. So rev-vdW-DF2 missed our pass mark (0.2 eV and 25%, with differences under 50% off and 85% right in sign). Trends between faces are barely tested. No measured case had a halogen, a precursor or a large ligand, or was on Mo or a compound.", "Against the 7 densest layers seen in vacuum on Ru and Rh, the mean absolute error was 0.10 of a layer (17% of the mean size) in rev-vdW-DF2, 0.14 (23%) in r²SCAN+rVV10, 0.10 (17%) in optB88-vdW and 0.08 (14%) in RPBE. Ours end where one more molecule binds by under 30 kT, partly at assumed temperatures, and Cl's and Br's were 56% and 31% too dense in rev-vdW-DF2, though slow sticking may limit the measured ones. Against 2 measured falls of binding with coverage on Ru, the mean absolute error was 0.18 eV (41% of the mean size) in rev-vdW-DF2, 0.15 (34%) in r²SCAN+rVV10, 0.18 (40%) in optB88-vdW and 0.07 (16%) in RPBE. So rev-vdW-DF2 met our pass mark (20% in the layers, and 0.2 eV and 50% in the falls). No measured case was of a large ligand, or on Mo or a compound.", "For 42 random fragments and faces, a search twice as long from another seed differed by 0.010 eV a copy on average over 216 counts (4% of their mean change with coverage), and 0.24 at worst, where no atom of the slab had moved by over 0.8 Å. Where one had, it was 0.037 eV a copy on average over 69 counts (11% of their mean change with coverage), and 0.23 at worst.", "In 54 random cases with no spin in the narrower cells, VASP's r²SCAN+rVV10 gave the changes in a copy's mean energy with coverage within 0.011 eV of this program's on average (2.4% of their mean size), and 0.05 eV at worst."], "search": "At each count the learned potential PET-MAD began 48 to 128 relaxations, of ordered and random arrangements and of changes to the lowest. Another learned potential also ranked the lowest, with short anneals. DFT relaxed up to 4 of each count, and a lower one may exist.", "reaction": "2 CH4(g) → CH3C* + 2.5 H2(g)", "how_to_read": "A further copy's energy is the mean for those added since the row before. Structures have z from the clean slab's highest atom, and leave out H. Distances between copies leave out H. Only the last listed copy vibrates, with everything else still, and it needn't be a typical one.", "clean_face_in_rev-vdW-DF2": {"sides_Å": [[11.35, 0.0], [-3.78, 10.7]], "repeats_of_its_smallest_cell": 6, "work_function_eV": 5.09, "highest_atoms_Å": "Co 0.63 6.24 -1.92; Co 5.67 8.02 -1.92; Co 1.89 2.67 -1.93; Co 6.94 4.46 -1.93; Co -0.63 9.81 -1.93; Co 8.20 0.89 -1.92; Si 1.27 8.47 -1.87; Si 6.31 10.26 -1.87; Si 2.53 4.91 -1.87; Si 7.57 6.69 -1.87; Si 3.79 1.34 -1.87; Si 8.84 3.12 -1.87; Si -1.27 7.58 -1.87; Si 3.77 9.36 -1.87; Si -0.01 4.01 -1.87; Si 5.03 5.79 -1.87; Si 1.25 0.44 -1.87; Si 6.29 2.23 -1.87; Co -2.52 7.13 0.00; Co 2.52 8.92 0.00; Co -1.26 3.57 0.00; Co 3.78 5.35 0.00; Co 0.00 0.00 0.00; Co 5.04 1.78 0.00; Si -0.63 5.80 -0.04; Si 4.41 7.58 -0.04; Si 0.64 2.23 -0.03; Si 5.68 4.01 -0.04; Si -1.88 9.37 -0.03; Si 6.94 0.45 -0.04; Si 1.89 6.68 -0.04; Si 6.93 8.47 -0.04; Si 3.15 3.12 -0.03; Si 8.19 4.90 -0.03; Si 0.62 10.25 -0.03; Si 9.45 1.33 -0.04"}, "layers": [{"copies": 1, "per_nm²": 0.8, "each_further_copy_eV": {"rev-vdW-DF2": 1.62, "r²SCAN+rVV10": 1.64, "optB88-vdW": 1.63, "RPBE": 2.2, "range": "0.58 eV, 33% of their mean size (0.02 eV without RPBE)", "signs": "agree"}, "in_rev-vdW-DF2": {"copies_by_their_bonds": {"C to 2 Co and 2 Si": 1}, "bonds_to_the_slab_Å": {"C–Co": "2.08 to 2.09", "C–Si": "1.88"}, "mean_bader_charge_e": -1.52, "work_function_eV": 4.78, "largest_move_of_a_slab_atom_Å": 0.26, "the_last_copy's_wavenumbers_cm-1": "46 137 187 370 376 574 999 1020 1037 1351 1421 1424 2922 2986 2997", "structure_Å": "C 4.42 3.57 1.03; C 4.42 3.56 2.55"}}, {"copies": 4, "per_nm²": 3.3, "each_further_copy_eV": {"rev-vdW-DF2": 1.87, "r²SCAN+rVV10": 1.99, "optB88-vdW": 1.85, "RPBE": 2.52, "range": "0.67 eV, 33% of their mean size (0.14 eV without RPBE)", "signs": "agree"}, "mean_of_all_copies_eV": {"rev-vdW-DF2": 1.81, "r²SCAN+rVV10": 1.9, "optB88-vdW": 1.79, "RPBE": 2.44}, "in_rev-vdW-DF2": {"copies_by_their_bonds": {"C to 1 Co and 2 Si": 2, "C to 2 Co and 2 Si": 2}, "bonds_to_the_slab_Å": {"C–Co": "2.04 to 2.31", "C–Si": "1.84 to 1.92"}, "to_the_nearest_other_copy_Å": "3.32 to 3.36", "mean_bader_charge_e": -1.52, "work_function_eV": 4.25, "largest_move_of_a_slab_atom_Å": 0.74, "the_last_copy_is_bonded": "C to 2 Co and 2 Si", "the_last_copy's_wavenumbers_cm-1": "110 134 194 359 388 594 994 1013 1036 1349 1422 1427 2914 2972 2982", "structure_Å": "C 4.06 10.54 1.17; C 3.96 10.41 2.67; C -0.27 6.81 1.14; C -0.49 6.93 2.63; C 3.06 7.15 1.01; C 3.19 7.03 2.53; C 10.61 1.66 1.01; C 10.74 1.76 2.53"}}, {"copies": 6, "per_nm²": 4.9, "each_further_copy_eV": {"rev-vdW-DF2": 2.01, "r²SCAN+rVV10": 2.15, "optB88-vdW": 1.97, "RPBE": 2.7, "range": "0.73 eV, 33% of their mean size (0.18 eV without RPBE)", "signs": "agree"}, "mean_of_all_copies_eV": {"rev-vdW-DF2": 1.87, "r²SCAN+rVV10": 1.98, "optB88-vdW": 1.85, "RPBE": 2.52}, "in_rev-vdW-DF2": {"copies_by_their_bonds": {"C to 2 Co and 2 Si": 3, "C to 1 Co and 2 Si": 2, "C to 2 Si": 1}, "bonds_to_the_slab_Å": {"C–Co": "2.05 to 2.29", "C–Si": "1.81 to 1.91"}, "to_the_nearest_other_copy_Å": "3.13 to 3.33", "mean_bader_charge_e": -1.55, "work_function_eV": 4.01, "largest_move_of_a_slab_atom_Å": 0.77, "the_last_copy_is_bonded": "C to 2 Co and 2 Si", "the_last_copy's_wavenumbers_cm-1": "122 141 197 362 394 611 993 1015 1037 1346 1421 1426 2908 2969 2974", "structure_Å": "C 4.00 10.56 1.16; C 3.86 10.48 2.66; C -0.28 6.86 1.13; C -0.50 7.03 2.61; C 4.28 3.59 1.00; C 4.27 3.46 2.53; C 3.04 7.13 1.00; C 3.12 7.08 2.53; C 7.27 4.47 1.28; C 7.50 4.47 2.76; C 10.54 1.64 1.01; C 10.67 1.75 2.53"}}, {"copies": 8, "per_nm²": 6.6, "each_further_copy_eV": {"rev-vdW-DF2": 2.03, "r²SCAN+rVV10": 2.14, "optB88-vdW": 1.99, "RPBE": 2.82, "range": "0.83 eV, 37% of their mean size (0.15 eV without RPBE)", "signs": "agree"}, "mean_of_all_copies_eV": {"rev-vdW-DF2": 1.91, "r²SCAN+rVV10": 2.02, "optB88-vdW": 1.88, "RPBE": 2.6}, "in_rev-vdW-DF2": {"copies_by_their_bonds": {"C to 2 Co and 2 Si": 4, "C to 1 Co and 2 Si": 2, "C to 2 Si": 2}, "bonds_to_the_slab_Å": {"C–Co": "2.06 to 2.25", "C–Si": "1.81 to 1.91"}, "to_the_nearest_other_copy_Å": "3.20 to 3.28", "mean_bader_charge_e": -1.55, "work_function_eV": 3.86, "largest_move_of_a_slab_atom_Å": 0.77, "the_last_copy_is_bonded": "C to 2 Co and 2 Si", "the_last_copy's_wavenumbers_cm-1": "116 173 205 358 384 606 985 1018 1040 1344 1422 1428 2914 2969 2979", "structure_Å": "C 4.02 10.51 1.17; C 3.93 10.43 2.68; C -2.91 8.98 1.02; C -3.06 8.89 2.54; C 3.54 0.19 1.17; C 3.64 0.27 2.68; C 0.07 6.58 1.23; C -0.10 6.54 2.72; C 4.35 3.60 1.01; C 4.32 3.61 2.54; C 3.22 7.10 1.01; C 3.25 7.09 2.54; C 7.50 4.12 1.23; C 7.67 4.16 2.72; C 10.47 1.72 1.02; C 10.63 1.81 2.54"}}, {"copies": 10, "per_nm²": 8.2, "mean_of_all_copies_eV": {"rev-vdW-DF2": 1.99, "r²SCAN+rVV10": 2.1, "optB88-vdW": 1.95, "RPBE": 2.77}, "in_rev-vdW-DF2": {"copies_by_their_bonds": {"C to 2 Co and 2 Si": 4, "C to 1 Co and 2 Si": 4, "C to 2 Si": 2}, "bonds_to_the_slab_Å": {"C–Co": "2.04 to 2.19", "C–Si": "1.80 to 1.91"}, "to_the_nearest_other_copy_Å": "3.04 to 3.26", "mean_bader_charge_e": -1.57, "work_function_eV": 3.87, "largest_move_of_a_slab_atom_Å": 0.9, "the_last_copy_is_bonded": "C to 2 Si", "the_last_copy's_wavenumbers_cm-1": "158 256 269 295 435 679 951 1034 1139 1336 1414 1433 2869 2957 3004", "structure_Å": "C 4.02 3.41 1.01; C 4.19 3.26 2.52; C 4.76 8.62 1.12; C 4.61 8.66 2.63; C 8.68 2.11 1.10; C 8.85 2.21 2.60; C 1.42 1.49 1.11; C 1.26 1.41 2.61; C 6.63 4.97 1.27; C 6.37 5.45 2.67; C -1.70 5.50 0.88; C -1.74 5.47 2.42; C 7.99 8.87 0.95; C 8.00 8.91 2.49; C 1.55 5.66 1.12; C 1.70 5.62 2.62; C 2.31 10.87 1.01; C 2.14 11.02 2.52; C -0.30 9.33 1.28; C -0.03 8.83 2.67"}}, {"copies": 11, "per_nm²": 9.1, "mean_of_all_copies_eV": {"rev-vdW-DF2": 2.12, "r²SCAN+rVV10": 2.27, "optB88-vdW": 2.09, "RPBE": 2.94}, "in_rev-vdW-DF2": {"copies_by_their_bonds": {"C to 1 Co and 2 Si": 6, "C to 2 Co and 2 Si": 3, "C to 3 Si": 2}, "bonds_to_the_slab_Å": {"C–Co": "1.93 to 2.29", "C–Si": "1.83 to 1.96"}, "to_the_nearest_other_copy_Å": "2.72 to 3.21", "mean_bader_charge_e": -1.58, "work_function_eV": 3.77, "largest_move_of_a_slab_atom_Å": 1.1, "the_last_copy_is_bonded": "C to 2 Co and 2 Si", "the_last_copy's_wavenumbers_cm-1": "131 212 249 321 391 593 980 1020 1083 1340 1421 1432 2920 2971 3028", "structure_Å": "C 6.68 7.49 1.21; C 6.73 7.45 2.73; C -0.40 8.53 1.16; C -0.31 8.56 2.69; C 5.67 0.07 1.13; C 5.70 0.06 2.64; C 9.46 5.78 0.98; C 9.26 5.67 2.48; C 7.68 3.30 1.14; C 7.47 3.27 2.66; C 10.70 2.54 0.99; C 10.85 2.48 2.52; C 1.06 0.09 1.01; C 1.11 -0.11 2.52; C 3.56 6.84 0.98; C 3.48 7.09 2.49; C 0.79 5.43 1.30; C 1.01 5.18 2.78; C 5.03 10.92 1.24; C 5.11 10.53 2.72; C 4.48 3.08 1.13; C 4.18 3.09 2.62"}}, {"copies": 12, "per_nm²": 9.9, "mean_of_all_copies_eV": {"rev-vdW-DF2": 2.18, "r²SCAN+rVV10": 2.3, "optB88-vdW": 2.15, "RPBE": 3.06}, "in_rev-vdW-DF2": {"copies_by_their_bonds": {"C to 1 Co and 2 Si": 6, "C to 3 Si": 2, "C to 2 Co and 2 Si": 2, "C to 1 Co and 3 Si": 1, "C to 2 Si": 1}, "bonds_to_the_slab_Å": {"C–Co": "1.98 to 2.29", "C–Si": "1.80 to 2.08"}, "to_the_nearest_other_copy_Å": "2.83 to 3.19", "mean_bader_charge_e": -1.62, "work_function_eV": 3.72, "largest_move_of_a_slab_atom_Å": 1.08, "the_last_copy_is_bonded": "C to 1 Co and 2 Si", "the_last_copy's_wavenumbers_cm-1": "218 287 341 422 458 631 980 1019 1105 1337 1429 1457 2933 3025 3118", "structure_Å": "C 2.35 1.95 1.25; C 2.38 1.70 2.74; C 4.49 10.64 1.23; C 4.73 10.42 2.71; C -3.03 9.11 0.92; C -3.33 9.67 2.28; C 9.44 5.43 0.89; C 9.10 5.92 2.27; C 7.24 3.11 1.11; C 7.33 3.27 2.65; C 1.28 5.19 1.14; C 1.14 5.03 2.66; C 5.38 0.66 1.03; C 5.24 0.51 2.54; C 0.09 8.43 1.12; C -0.07 8.49 2.64; C 2.99 7.68 0.95; C 3.02 7.60 2.49; C 6.04 7.20 1.36; C 6.20 7.11 2.86; C 4.20 4.04 0.83; C 4.27 4.17 2.35; C 10.66 1.87 0.84; C 10.43 2.36 2.24"}}, {"copies": 13, "per_nm²": 10.7, "mean_of_all_copies_eV": {"rev-vdW-DF2": 2.58, "r²SCAN+rVV10": 2.72, "optB88-vdW": 2.55, "RPBE": 3.48}, "in_rev-vdW-DF2": {"copies_by_their_bonds": {"C to 1 Co and 2 Si": 5, "C to 2 Co and 2 Si": 5, "C to 3 Si": 2, "C to 1 Co": 1}, "bonds_to_the_slab_Å": {"C–Co": "1.66 to 2.35", "C–Si": "1.82 to 1.96"}, "to_the_nearest_other_copy_Å": "2.61 to 3.09", "mean_bader_charge_e": -1.47, "work_function_eV": 3.31, "moment_of_the_cell_μB": 0.47, "largest_move_of_a_slab_atom_Å": 1.26, "the_last_copy_is_bonded": "C to 1 Co", "the_last_copy's_wavenumbers_cm-1": "221 251 292 363 414 480 906 935 1135 1322 1393 1398 2917 2967 2998", "structure_Å": "C 4.58 9.97 1.23; C 4.45 10.05 2.75; C 2.50 1.06 1.12; C 2.45 1.36 2.63; C 1.27 5.26 1.15; C 1.24 4.98 2.65; C 7.10 3.09 1.10; C 7.31 2.89 2.59; C 6.01 6.94 1.20; C 6.16 6.47 2.63; C 0.20 8.18 1.12; C 0.14 8.26 2.64; C 5.34 0.45 1.00; C 5.19 0.33 2.50; C 10.80 1.02 0.86; C 10.80 0.58 2.32; C 9.33 5.69 0.87; C 9.16 5.70 2.37; C 4.13 3.98 1.07; C 4.25 3.87 2.58; C 3.17 7.54 0.84; C 3.26 7.29 2.35; C 8.61 8.79 1.10; C 8.50 8.79 2.63; C -1.03 3.20 2.23; C -0.88 3.14 3.71"}}], "denser_layers": "The search stopped once further copies bound over 3.5 eV more weakly than a lone one on PET-MAD. Beyond 12 in the cell further copies bind over 3.5 eV more weakly than a lone one in rev-vdW-DF2, so those rows are forced packings. A real layer may saturate well before that, or take up more by rebuilding the face further.", "unevenness": "In rev-vdW-DF2 these counts lie above patches of a thinner and a denser layer: 11 (0.35 eV a cell). Either the copies gather into islands, or the denser layer rebuilds the face, or the cell or the search missed a lower arrangement.", "whether_the_methods_agree_on_further_copies": {"margin_eV": 0.05, "on_each_member's_sign": {"agree": 4, "disagree": 0}, "on_each_pair's_order": {"agree": 5, "disagree": 0, "too_close_to_tell": 1}}, "doubts": ["Some of these results are doubtful; see the notes after them."], "notes_on_the_results": {"doubts": ["The layer of 13 has a moment in r²SCAN+rVV10 that differs from rev-vdW-DF2's by over 2 μB, so that energy may include the slab's own magnetism.", "With 10, 11, 12, 13 in the cell, atoms of the slab move by up to 1.3 Å, which the listed structures don't show. So those energies include a lifting of atoms or a rebuilding of the face, which wasn't searched for itself. They can lie several eV a cell above the lowest, so no further copy's energy is listed between such a row and the next."]}, "run_times": ["a search for a fragment's layers with the learned potential PET-MAD (170 atoms): 9,158 s on 16 vCPUs (Intel Xeon).", "anneals by molecular dynamics, and relaxations with a learned potential, and not DFT, 8 runs (95 to 155 atoms): 96 to 156 s each on one shared H100.", "relaxations with a learned potential, and not DFT, 8 runs (95 to 155 atoms): 1 to 3 s each on one shared H100.", "rev-vdW-DF2 relaxation of a slab in our DFT code, 30 runs (90 to 155 atoms): 25 to 729 s each on 16 vCPUs (AMD EPYC, Intel Xeon).", "rev-vdW-DF2 single point on a slab in our DFT code, with a search for lower electronic states, 10 runs (90 to 155 atoms): 59 to 1,323 s each on 16 vCPUs (AMD EPYC, Intel Xeon).", "r²SCAN+rVV10 single point on a slab in our DFT code, with a search for lower electronic states, 8 runs (90 to 150 atoms): 124 to 297 s each on 16 vCPUs (AMD EPYC, Intel Xeon).", "optB88-vdW single point on a slab in our DFT code, with a search for lower electronic states, 8 runs (90 to 150 atoms): 64 to 161 s each on 16 vCPUs (AMD EPYC, Intel Xeon).", "RPBE single point on a slab in our DFT code, with a search for lower electronic states, 8 runs (90 to 150 atoms): 34 to 135 s each on 16 vCPUs (AMD EPYC, Intel Xeon).", "rev-vdW-DF2 force constants of an adsorbate by finite differences in our DFT code, 8 runs (95 to 155 atoms): 452 to 2,748 s each on 16 vCPUs (AMD EPYC, Intel Xeon).", "r²SCAN+rVV10 single point on a slab in our DFT code, with a search for lower electronic states (155 atoms): 568 s on 32 vCPUs (AMD EPYC).", "optB88-vdW single point on a slab in our DFT code, with a search for lower electronic states (155 atoms): 189 s on 32 vCPUs (AMD EPYC).", "RPBE single point on a slab in our DFT code, with a search for lower electronic states (155 atoms): 317 s on 32 vCPUs (Intel Xeon)."]}